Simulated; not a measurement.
{"formula": "La2HgS4", "space_group": "C2/m", "property": "Bader charges", "method": {"name": "r²SCAN+rVV10, with Bader's analysis of the density", "program": "our DFT code", "known_error": "In our tests on over 100 crystals, our DFT code's and VASP's mean charges of an element differed by 0.01 e in the median, and by about 0.3 e at most, in perchlorates, where our DFT code's match a calculation with all the electrons."}, "notes": ["Sites are numbered by element in the order of the structure's list, and are given only where an element's atoms differ by 0.05 e or more.", "A Bader charge is not an oxidation state: in a salt it's usually smaller, and in an alloy it also counts how the atoms share the space.", "Our own script averages the atoms' charges, and gives any maximum of the density on a bond between two like atoms of a non-metal or metalloid to those atoms.", "The values leave out spin–orbit coupling.", "The remaining notes are on the crystal's structure and ground state.", "The gap in r²SCAN+rVV10 is typically 20 to 30% too narrow, by our tests."], "structure": {"cell": {"a": 16.833, "b": 4.456, "c": 12.308, "beta": 120.86}, "sites": [["La", "4i", 0.1215, 0, 0.4545], ["La", "4i", 0.3345, 0, 0.2007], ["Hg", "4i", 0.3797, 0, 0.8313], ["S", "4i", 0.0776, 0, 0.6494], ["S", "4i", 0.263, 0, 0.379], ["S", "4i", 0.3006, 0, 0.9407], ["S", "4i", 0.4647, 0, 0.7311]], "relaxed_in": "r²SCAN+rVV10", "starting_structure": "a calculated one from the Alexandria database"}, "values": {"mean_charges_e": {"La": 1.95, "Hg": 0.52, "S": -1.11}, "charges_of_unlike_sites_e": {"S1": -1.22, "S2": -1.28, "S3": -0.97, "S4": -0.95}, "mean_basin_volumes_Å3": {"La": 21.2, "Hg": 29.8, "S": 30.3}}, "ground_state": {"method": "r²SCAN+rVV10", "program": "our DFT code", "energy_above_hull_meV_per_atom": 40, "magnetic_order": "none"}, "notes_on_the_results": {"notes": ["The basins leave out 2% of the cell, where the density is under 0.001 electrons per bohr³."]}, "run_times": {"this_property": ["Our DFT code, r²SCAN+rVV10 single point with Bader charges (14 atoms, 108 k-points): 21 s on 16 vCPUs (Intel Xeon)."]}}